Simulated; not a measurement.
{"property": "how strain changes a hop's barrier", "host": "cuprite Cu2O", "formula": "Cu2O", "defect": "an interstitial Zn", "symbol": "Zn_i", "method": "Plane-wave PAW DFT, in a supercell of 120 sites with one k-point away from Γ, Gaussian smearing of 0.01 eV and no symmetry, at 0 K and without vibrations, dispersion or spin–orbit coupling. The starts are the lowest form and the highest saddle of the lowest path for long-range travel that a search with elastic bands had found in r²SCAN, without strain and with an older build. r²SCAN relaxed the atoms to 0.005 eV/Å without strain, and to 0.01 at each strain of the series. The saddle, to twice those forces, came from a minimum-mode search that tested its curvature and order once but not its ends, and was mostly followed by relaxations across that mode and our own Newton steps along it. HSE06, PBEsol and DD-r²SCAN each moved the atoms again, without strain. Each method has its own lattice and elastic constants, and its cutoff's middle is 570 eV in r²SCAN, 510 eV in HSE06, 510 eV in PBEsol and 570 eV in DD-r²SCAN. DD-r²SCAN is a dielectric-dependent global hybrid on r²SCAN, whose 12.1% of exact exchange is the inverse of r²SCAN's optical permittivity. Each relaxed cell was searched for lower electronic states. A strained one starts from the unstrained structure and magnetic order, so another form may come lower under strain. Dipoles come from the stress less the perfect supercell's, averaged over the defect's own symmetry.", "known_error": "This kind missed its check against measurements. The main methods missed five measured migration volumes, all small, by 93% of their mean size on average. Only one was in a host with a gap, germanium, where r²SCAN has the right sign but over twice the size. No saddle's anisotropy was checked. A migration volume can depend on the supercell's size, mostly in oxides and Ge. In r²SCAN a larger supercell changed 13 of 77 migration volumes by over 10% and 0.5 Å³, with a median of 19% among those. Ten of them were among the 32 in oxides, and two among the five in Ge.", "definitions": "Strain and stress are positive in tension. The conventional cell's a lies along x and its b in the plane of x and y, and tensors are listed as xx, yy, zz, yz, xz and xy. The elastic dipole is minus the formation energy's slope in the strain, with the atoms' chemical potentials fixed. The relaxation volume is that energy's slope in the pressure, where 1 Å³ is 6.24 meV/GPa. It's the crystal's change of volume at a fixed number of sites. An atom's listed neighbours are only its nearest, and may leave out bonds that are over about a tenth longer. The barrier is the saddle's energy over the lowest form's, which needn't lie beside it, and leaves out the defect's formation. The migration dipole is the saddle's less the mean over the lowest form's orientations, and a positive migration volume means that pressure raises the barrier. Under biaxial strain the crystal is a film on the named plane with a free face, and under uniaxial stress a bar along the named direction with free sides, both by linear elasticity. Planes or directions that are alike in r²SCAN are listed apart where another method tells them apart. They may be alike only by chance. Otherwise that method's state has less symmetry, or a slight distortion was averaged away in r²SCAN, and then which of them is singled out is arbitrary. Slopes are for the printed orientation under each equivalent plane or direction. The series takes at each sign the one that lowers the energy most, as if the defect could turn, and does so for the form and the saddle separately, so it gives the easiest copy of this hop, which needn't be enough for long-range travel. The barrier's slopes hold only while a strain splits the lowest form's orientations by less than kT.", "notes": ["Another saddle on the path lay within 0.15 eV of this one, and could become the highest under strain.", "Another form lay within 0.15 eV of the lowest, and could fall below it under strain.", "Another path's top lay within 0.15 eV of this saddle, and could come lower under strain.", "This charge needn't be the stable one at a given Fermi level.", "HSE06 has no value for the lowest form, since an atom moved 1.07 Å from r²SCAN's structure."], "host_crystal": {"space_group": "Pn-3m", "a_b_c_Å": {"r²SCAN": [4.247, 4.247, 4.247], "HSE06": [4.282, 4.282, 4.282], "PBEsol": [4.224, 4.224, 4.224], "DD-r²SCAN": [4.249, 4.249, 4.249]}, "volume_per_atom_Å3": {"r²SCAN": 12.77, "HSE06": 13.08, "PBEsol": 12.56, "DD-r²SCAN": 12.78}, "bulk_modulus_GPa": {"r²SCAN": 128, "HSE06": 114, "PBEsol": 132, "DD-r²SCAN": 126}, "elastic_constants_in_r²SCAN_GPa": {"C11": 140, "C12": 122, "C44": 6}, "band_gap_eV": {"r²SCAN": 0.79, "HSE06": 1.97, "PBEsol": 0.56, "DD-r²SCAN": 1.83}, "gap_under_pressure_meV_per_GPa": {"r²SCAN": 18.2, "HSE06": 23.9, "PBEsol": 18.3, "DD-r²SCAN": 20.7}}, "lowest_form": {"charge": 0, "net_spin_μB": 0, "structure_in_r²SCAN": {"point_group_within_0.1_Å": "1", "in_words": "One Zn has 2 O at 1.94 to 1.99 Å, 1 Cu at 2.38 Å and 4 Cu at 2.61 to 2.75 Å, and lies 0.76 Å from a site of Cu, which in the perfect crystal has 2 neighbours at a mean 1.84 Å. One Cu lies between the sites, with 1 O at 1.92 Å, 7 Cu at 2.34 to 2.71 Å and 1 Zn at 2.38 Å. One Cu lies between the sites, with 2 O at 2.01 to 2.03 Å, 2 Cu at 2.42 to 2.43 Å, 1 Zn at 2.61 Å and 4 Cu at 2.71 to 2.74 Å. A site of Cu, which in the perfect crystal has 2 neighbours at a mean 1.84 Å, is empty, with 1 O at 2.27 Å from its middle. A site of Cu, which in the perfect crystal has 2 neighbours at a mean 1.84 Å, is empty, with 1 O at 1.51 Å and 1 O at 1.82 Å from its middle. A site of O, which in the perfect crystal has 4 neighbours at a mean 1.84 Å, is empty, with 1 Zn at 1.53 Å, 1 Cu at 1.98 Å and 1 Cu at 2.17 Å from its middle. In all, the count of empty sites is 3, and that of guests and atoms off their own sites 5. The host's other largest moves are Cu by 0.58 Å, Cu by 0.57 Å, O by 0.44 Å and O by 0.38 Å.", "nearest_atoms_Å": ["Zn -1.29 0.65 0.68", "Cu 0.09 1.26 -1.17", "Cu 1.28 0.19 0.64", "O -1.79 -1.22 0.75", "Cu -0.08 -1.06 -0.94", "O 3.13 -0.53 0.19", "Cu -2.30 -2.02 -0.80", "O 1.39 1.51 2.15", "Cu -0.20 -1.95 1.37", "O 1.46 1.72 -2.44", "O -2.67 1.35 1.93", "Cu -1.94 2.71 -1.03", "Cu 2.35 -1.71 -1.01", "Cu 0.33 2.68 1.12", "Cu 2.39 2.57 -1.11", "Cu 0.28 2.73 -3.38", "Cu -1.75 0.43 -2.98", "Cu 0.32 0.44 3.19"]}, "Bader_charges_and_volumes_in_r²SCAN": "Zn +0.80 e and 11.7 Å³; Cu +0.16 e and 12.8 Å³; Cu +0.44 e and 12.6 Å³; the perfect host's Cu +0.57 e and 13.9 Å³; the perfect host's O -1.15 e and 10.5 Å³", "elastic_dipole_eV": {"r²SCAN": [-0.8, 1.6, 0.0, -0.4, -1.0, 1.4], "PBEsol": [-2.8, -0.8, -2.3, 0.1, -1.3, 1.1], "DD-r²SCAN": [2.3, 5.1, 3.1, -0.9, -0.4, 1.9]}, "relaxation_volume_Å3": {"r²SCAN": 0.3, "PBEsol": -2.4, "DD-r²SCAN": 4.4}}, "saddle": {"charge": 0, "net_spin_μB": 0, "structure_in_r²SCAN": {"point_group_within_0.1_Å": "1", "in_words": "One Zn lies between the sites, with 1 O at 2.00 Å and 6 Cu at 2.27 to 2.71 Å. One Cu lies between the sites, with 2 O at 1.82 to 1.84 Å, 1 Zn at 2.39 Å and 1 Cu at 2.54 Å. One O lies between the sites, with 2 Cu at 1.82 to 1.95 Å, 1 Zn at 2.00 Å and 1 Cu at 2.10 Å. A site of Cu, which in the perfect crystal has 2 neighbours at a mean 1.84 Å, is empty, with 1 O at 2.36 Å from its middle. A site of O, which in the perfect crystal has 4 neighbours at a mean 1.84 Å, is empty, with 1 Cu at 1.52 Å, 1 Cu at 1.75 Å and 1 Cu at 2.16 Å from its middle. The host's other largest moves are Cu by 0.80 Å, Cu by 0.69 Å, O by 0.54 Å and Cu by 0.41 Å.", "nearest_atoms_Å": ["O -0.21 0.06 0.96", "Zn 0.56 0.81 -0.72", "Cu -0.88 -1.05 -0.32", "Cu 1.63 -0.17 1.56", "Cu 0.32 2.02 1.52", "O -1.59 -1.92 -1.77", "Cu 2.26 2.11 0.05", "Cu -0.33 1.78 -2.80", "Cu -2.61 -2.89 -0.58", "Cu 1.75 -0.37 -2.69"]}, "Bader_charges_and_volumes_in_r²SCAN": "Zn +0.45 e and 14.0 Å³; Cu +0.53 e and 13.1 Å³; O -1.15 e and 10.9 Å³", "elastic_dipole_eV": {"r²SCAN": [3.4, 4.3, 3.4, -0.1, 0.3, 3.5], "HSE06": [7.0, 7.8, 6.6, 0.2, 0.5, 4.6], "PBEsol": [1.7, 2.5, 1.8, -0.3, 0.5, 3.0], "DD-r²SCAN": [5.2, 6.3, 5.2, 0.1, 0.3, 4.1]}, "relaxation_volume_Å3": {"r²SCAN": 4.6, "HSE06": 10.1, "PBEsol": 2.5, "DD-r²SCAN": 7.1}}, "hop": {"largest_moves_between_its_ends": "Zn by (-1.5, 0.2, -0.1) Å, O by (0.5, -1.2, -0.7) Å and Cu by (0.3, 1.0, -0.4) Å", "barrier_eV": {"r²SCAN": 0.72, "PBEsol": 0.71, "DD-r²SCAN": 0.75}, "migration_dipole_eV": {"r²SCAN": [3.1, 4.1, 3.2, -0.1, 0.3, 3.5], "PBEsol": [3.6, 4.5, 3.8, -0.3, 0.5, 3.0], "DD-r²SCAN": [1.8, 2.8, 1.7, 0.1, 0.3, 4.1]}, "migration_volume_Å3": {"r²SCAN": 4.3, "PBEsol": 4.8, "DD-r²SCAN": 2.6}, "slopes_of_the_barrier": {"meV_per_%_of_biaxial_strain": {"(0 0 1), (1 0 0)": {"r²SCAN": -17, "PBEsol": -17, "DD-r²SCAN": -15}, "(0 1 0)": {"r²SCAN": 8, "PBEsol": 4, "DD-r²SCAN": 15}}, "meV_per_%_of_strain_under_uniaxial_stress": {"[1 1 0]": {"r²SCAN": -60, "PBEsol": -54, "DD-r²SCAN": -64}, "[1 0 1]": {"r²SCAN": -2, "PBEsol": -8, "DD-r²SCAN": -1}, "[1 0 -1]": {"r²SCAN": 6, "PBEsol": 9, "DD-r²SCAN": 9}, "[1 -1 0]": {"r²SCAN": 53, "PBEsol": 50, "DD-r²SCAN": 55}, "[0 1 1]": {"r²SCAN": -2, "PBEsol": 3, "DD-r²SCAN": -5}, "[0 1 -1]": {"r²SCAN": -5, "PBEsol": -8, "DD-r²SCAN": -3}}}, "classical_rates_with_an_assumed_prefactor_of_1e13_per_s": {"at_400_°C": {"log10_of_hops_per_s": {"r²SCAN": 7.6, "PBEsol": 7.6, "DD-r²SCAN": 7.4}, "factor_at_1_GPa_of_pressure": {"r²SCAN": 0.63, "PBEsol": 0.6, "DD-r²SCAN": 0.75}, "range_of_the_methods_in_decades": 0.3}}}, "agreement_of_the_methods": "Each of the defect's volumes and slopes has 3 to 4 methods. Of the 9 that aren't close to zero, they differ on the sign of 1 (the volume of the lowest form), and their range is a median 45% of the largest size.", "series_in_r²SCAN": {"hydrostatic_pressure": {"volume_change_%": [-1.5, 0.0, 1.5], "pressure_GPa": [1.99, 0.0, -1.85], "lowest_form": {"change_in_formation_energy_meV": [-18, 0, -25], "mean_distance_from_Zn_to_its_2_nearest_O_Å": [1.955, 1.962, 1.97]}, "saddle": {"change_in_formation_energy_meV": [40, 0, -69], "mean_distance_from_Zn_to_its_1_nearest_O_Å": [2.005, 1.996, 1.986]}, "barrier_eV": [0.777, 0.718, 0.675]}, "biaxial_strain_on_(0 0 1)_unless_another_is_named": {"strain_%": [-2.0, -1.0, 0.0, 1.0, 2.0], "stress_GPa": [-0.95, -0.48, 0.0, 0.48, 0.97], "volume_change_per_unit_strain": 0.25, "lowest_form": {"plane": ["(0 1 0)", "(0 1 0)", null, "(1 0 0)", "(1 0 0)"], "change_in_formation_energy_meV": [-71, -36, 0, -29, -57], "mean_distance_from_Zn_to_its_2_nearest_O_Å": [1.958, 1.96, 1.962, 1.963, 1.965]}, "saddle": {"plane": ["(0 1 0)", "(0 1 0)", null, "(1 0 0)", "(1 0 0)"], "change_in_formation_energy_meV": [-30, -11, 0, -24, -59], "mean_distance_from_Zn_to_its_1_nearest_O_Å": [1.994, 1.995, 1.996, 1.994, 1.99]}, "barrier_eV": [0.76, 0.743, 0.718, 0.724, 0.717]}, "uniaxial_stress_along_[1 1 0]_unless_another_is_named": {"strain_%": [-1.0, 0.0, 1.0], "stress_GPa": [-0.2, 0.0, 0.2], "volume_change_per_unit_strain": 0.05, "lowest_form": {"direction": ["[1 0 1]", null, "[1 1 0]"], "change_in_formation_energy_meV": [-21, 0, -22], "mean_distance_from_Zn_to_its_2_nearest_O_Å": [1.962, 1.962, 1.963]}, "saddle": {"direction": ["[1 -1 0]", null, "[1 1 0]"], "change_in_formation_energy_meV": [-50, 0, -57], "mean_distance_from_Zn_to_its_1_nearest_O_Å": [1.995, 1.996, 1.993]}, "barrier_eV": [0.69, 0.718, 0.684]}}, "run_times": ["r²SCAN relaxation and search for lower states of the perfect supercell, in the DFT code (120 atoms): 319 s on 8 vCPUs (AMD EPYC).", "r²SCAN relaxation and search for lower states, in the DFT code (121 atoms): 387 s on 8 vCPUs (Intel Xeon).", "r²SCAN relaxations and searches for lower states under strain of the perfect supercell, in the DFT code, 6 runs (120 atoms): 591 to 1,168 s each on 8 vCPUs (AMD EPYC).", "r²SCAN relaxations and searches for lower states under strain, in the DFT code (121 atoms): 3,763 s on 8 vCPUs (Intel Xeon).", "r²SCAN saddle search and search for lower states, in the DFT code (121 atoms): 1,158 s on 8 vCPUs (AMD EPYC).", "r²SCAN saddle searches and searches for lower states under strain, in the DFT code (121 atoms): 11,555 s on 8 vCPUs (Intel Xeon).", "HSE06 relaxation and search for lower states of the perfect supercell, in the DFT code (120 atoms): 37 s on one H200.", "HSE06 relaxation and search for lower states, in the DFT code (121 atoms): 3,060 s on 16 vCPUs (Intel Xeon).", "HSE06 saddle search and search for lower states, in the DFT code (121 atoms): 3,043 s on 16 vCPUs (AMD EPYC).", "PBEsol relaxation and search for lower states of the perfect supercell, in the DFT code (120 atoms): 108 s on 8 vCPUs (AMD EPYC).", "PBEsol relaxation and search for lower states, in the DFT code (121 atoms): 149 s on 8 vCPUs (AMD EPYC).", "PBEsol saddle search and search for lower states, in the DFT code (121 atoms): 335 s on 8 vCPUs (Intel Xeon).", "DD-r²SCAN relaxation and search for lower states of the perfect supercell, in the DFT code (120 atoms): 50 s on one H100.", "DD-r²SCAN relaxation and search for lower states, in the DFT code (121 atoms): 1,497 s on 16 vCPUs (AMD EPYC).", "DD-r²SCAN saddle search and search for lower states, in the DFT code (121 atoms): 3,111 s on 16 vCPUs (AMD EPYC)."]}